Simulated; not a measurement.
{"material": "Pt₂Ga₃ on AlGaN₂(10-10)", "family": "contacts to nitride semiconductors", "design": {"semiconductor": "AlGaN2", "face": "(10-10)", "contact": "Pt2Ga3"}, "name": "Pt₂Ga₃ on AlGaN₂(10-10)", "semiconductor": "AlGaN2", "semiconductor_face": "(10-10)", "contact": "Pt2Ga3", "contact_structure": "relaxed from COD 7221119", "contact_space_group": "P-3m1", "spin": "none, so any magnetic order is left out", "terminating_element": null, "segregated_element": null, "method": "Periodic cells of alternating semiconductor and contact, each with two interfaces and its own orientation of the contact, which takes the strain. The learned potential PET-MAD chose each cell's endings and arrangement. Our DFT code then relaxed all but the semiconductor's middle in r²SCAN (PAW, 480 eV). A barrier joins r²SCAN's Fermi level to the bulk's HSE06 band edges through the electrostatic potential in that middle, with spin–orbit coupling in the valence edge. It is the named face's, and the interface energy is the mean of that face's and the opposite one's. The interface energy is against the bulk semiconductor and the strained contact, whose strain energy is the learned potential's, at the chemical potentials given, which are in the middle of any range that is left free, and against the pure element for any added atoms. That with no reservoir has each cell at the potentials that favour it least, of those that the two crystals allow with the difference between the two mixed elements held as given. A relaxation has settled once its forces are under 0.12 eV/Å and the next step promises under 0.03 eV, or once they are under 0.35 eV/Å and two steps have gained under 0.03 eV.", "check_against_measurements": {"summary": "This method failed its comparison with measurements on such contacts. Against published electron barriers of 13 contacts on GaN and AlN, it was 1.16 eV off (root mean square), though studies of n-type and p-type layers differ by more than that among themselves. Within one study, the difference between two contacts was 1.00 eV off, which is worse than the 0.42 eV of predicting none. AlGaN₂, BN, most compounds and interface energies are unchecked. That comparison came before the search was made to favour stoichiometric faces, and a rerun of most of its cases was still worse than predicting none. The calculated gaps of GaN and AlN are 3.15 and 5.61 eV, against a measured 3.43 (Liu et al., MRS Proceedings) and 6.02 (Physical Review B 82, 075208, 2010). So these values are this method's, and aren't known to be a real contact's.", "properties": {}}, "notes": ["this face is nonpolar, but the ordered crystal's two sides differ, so the barrier is one side's, and is rough, as the potential's slope in the semiconductor's middle is followed in a straight line to the face", "every interface is clean and at 0 K; the search lets the outer 3 to 4 Å of each crystal mix, which for a reactive metal can take up most or all of the contact, as that may be only 11 Å thick", "the search is short and can miss the lowest arrangement, and the barriers have no image lowering or band bending", "the k-mesh is shifted to leave out the zone's centre, so states at a band's very edge aren't sampled; a negative barrier means that the Fermi level lies in the band, and its size is rough", "VASP supplied the band edges' small steps from the k-mesh to the true extrema, and the spin–orbit shift", "the two mixed elements' chemical potentials differ as the energies of formation of AlN and GaN do, or as nearly as the contact allows", "in choosing the cells, any more or less N than a stoichiometric face has was priced at whichever end of the semiconductor's range of chemical potentials favours it least", "AlGaN₂ is an ordered crystal, which stands for the alloy with equal parts"], "electron_barrier_eV": 2.08, "hole_barrier_eV": 2.1, "hse06_band_gap_eV": 4.18, "interface_energy_J_per_m2": 1.4, "interface_energy_with_no_reservoir_J_per_m2": 1.59, "values_are": "means over the cells", "cells_without_a_result": 0, "barrier_standard_error_eV": 0.19, "barrier_standard_error_is": "from the 0.27 eV by which such a contact's cells usually scatter", "chemical_potentials_against_the_elements_eV": {"Al": -2.49, "Ga": -0.54, "N": -0.76, "Pt": -0.8}, "cells": [{"contact_face": "(10-10)", "contact_strains_percent": [-1.3, -2.7], "area_angstrom2": 64.1, "formula": "Al32Ga70N68Pt25", "electron_barrier_eV": 2.14, "hole_barrier_eV": 2.04, "interface_energy_J_per_m2": 1.37, "rough_electron_barrier_at_the_opposite_face_eV": 1.36, "k_mesh": [6, 2, 1], "largest_force_eV_per_angstrom": 0.081, "relaxation_settled": true, "thickest_mixed_layer_angstrom": 0.0, "contact_atoms": 59, "contact_atoms_over_3.6_angstrom_from_the_semiconductors": 41, "structure_from_the_learned_potential": {"lattice_angstrom": [[0.0, 5.098, 0.0], [-12.582, 0.0, 0.0], [3.156, -2.178, 38.68]], "species": ["Ga", "Pt", "Pt", "Pt", "Ga", "Ga", "Pt", "Pt", "Pt", "Ga", "Ga", "Ga", "Ga", "Ga", "Ga", "Ga", "N", "N", "N", "Ga", "N", "N", "Al", "N", "N", "Al", "Al", "N", "Al", "N", "N", "Ga", "Ga", "N", "N", "Ga", "Ga", "Al", "N", "Al", "N", "Al", "N", "Al", "N", "Ga", "N", "Ga", "N", "Ga", "N", "Ga", "N", "Al", "N", "Al", "N", "Al", "N", "Al", "N", "Ga", "N", "Ga", "N", "Ga", "N", "Ga", "N", "Al", "N", "Al", "N", "Al", "N", "Al", "N", "Ga", "N", "Ga", "N", "Ga", "N", "Ga", "N", "Al", "N", "Al", "N", "Al", "N", "Al", "N", "Ga", "N", "Ga", "N", "Ga", "N", "Ga", "N", "Al", "N", "Al", "N", "Al", "N", "Al", "N", "Ga", "N", "Ga", "N", "Ga", "N", "Ga", "N", "Al", "Al", "Al", "N", "N", "N", "Al", "N", "N", "N", "Ga", "Ga", "N", "N", "Ga", "Ga", "Al", "Al", "N", "N", "Al", "Al", "N", "N", "N", "N", "N", "Ga", "N", "Ga", "Ga", "Ga", "Pt", "Ga", "Ga", "Ga", "Pt", "Pt", "Pt", "Ga", "Ga", "Pt", "Pt", "Pt", "Ga", "Ga", "Ga", "Ga", "Ga", "Ga", "Ga", "Pt", "Pt", "Pt", "Pt", "Pt", "Pt", "Ga", "Ga", "Ga", "Ga", "Ga", "Ga", "Ga", "Ga", "Ga", "Pt", "Pt", "Pt", "Pt", "Pt", "Pt", "Ga", "Ga", "Ga", "Ga", "Ga", "Ga"], "cartesian_positions_angstrom": [[-7.862, 2.165, -13.816], [-12.068, 4.818, -13.79], [-3.676, 4.818, -13.788], [-7.876, 4.841, -13.71], [-3.757, 2.191, -13.448], [-11.978, 2.19, -13.443], [-1.582, 3.346, -12.539], [-9.752, 3.126, -12.404], [-5.982, 3.131, -12.404], [-6.312, 0.406, -11.578], [-9.42, 0.403, -11.575], [-3.108, 5.142, -11.403], [-0.042, 5.126, -11.4], [-7.864, 2.699, -10.624], [-10.942, 2.518, -10.423], [-4.788, 2.526, -10.424], [-7.865, 0.735, -10.403], [-11.063, 0.592, -10.383], [-4.666, 0.6, -10.383], [-1.563, 2.472, -10.359], [-1.573, 0.572, -10.31], [-7.864, 3.264, -8.733], [-7.863, 0.059, -8.658], [-11.028, 3.207, -8.651], [-4.7, 3.21, -8.651], [-11.009, 5.098, -8.601], [-4.717, 5.101, -8.602], [-1.573, 3.182, -8.6], [-1.572, 5.068, -8.542], [-9.435, 0.595, -7.729], [-6.293, 0.596, -7.729], [-6.319, 2.558, -7.75], [-9.408, 2.557, -7.749], [-12.576, 0.562, -7.691], [-3.151, 0.563, -7.691], [-3.157, 2.515, -7.689], [-12.57, 2.514, -7.687], [-6.293, 0.016, -5.9], [-6.293, 3.215, -5.937], [-3.149, 0.003, -5.872], [-3.147, 3.21, -5.906], [-12.577, 0.003, -5.872], [-12.581, 3.21, -5.905], [-9.433, 0.015, -5.9], [-9.434, 3.214, -5.937], [-7.864, 2.55, -4.994], [-7.864, 0.584, -4.994], [-4.718, 2.55, -4.994], [-4.718, 0.584, -4.994], [-1.573, 2.55, -4.994], [-1.573, 0.584, -4.994], [-11.009, 2.55, -4.994], [-11.009, 0.584, -4.994], [-4.718, 0.012, -3.178], [-4.718, 3.217, -3.178], [-1.573, 0.012, -3.178], [-1.573, 3.217, -3.178], [-11.009, 0.012, -3.178], [-11.009, 3.217, -3.178], [-7.864, 0.012, -3.178], [-7.864, 3.217, -3.178], [-6.291, 2.55, -2.27], [-6.291, 0.584, -2.27], [-3.145, 2.55, -2.27], [-3.145, 0.584, -2.27], [-12.582, 2.55, -2.27], [-12.582, 0.584, -2.27], [-9.436, 2.55, -2.27], [-9.436, 0.584, -2.27], [-3.145, 0.012, -0.454], [-3.145, 3.217, -0.454], [-12.582, 0.012, -0.454], [-12.582, 3.217, -0.454], [-9.436, 0.012, -0.454], [-9.436, 3.217, -0.454], [-6.291, 0.012, -0.454], [-6.291, 3.217, -0.454], [-4.718, 2.55, 0.454], [-4.718, 0.584, 0.454], [-1.573, 2.55, 0.454], [-1.573, 0.584, 0.454], [-11.009, 2.55, 0.454], [-11.009, 0.584, 0.454], [-7.864, 2.55, 0.454], [-7.864, 0.584, 0.454], [-1.573, 0.012, 2.27], [-1.573, 3.217, 2.27], [-11.009, 0.012, 2.27], [-11.009, 3.217, 2.27], [-7.864, 0.012, 2.27], [-7.864, 3.217, 2.27], [-4.718, 0.012, 2.27], [-4.718, 3.217, 2.27], [-3.145, 2.55, 3.178], [-3.145, 0.584, 3.178], [-12.582, 2.55, 3.178], [-12.582, 0.584, 3.178], [-9.436, 2.55, 3.178], [-9.436, 0.584, 3.178], [-6.291, 2.55, 3.178], [-6.291, 0.584, 3.178], [-12.582, 0.012, 4.994], [-12.582, 3.217, 4.994], [-9.436, 0.012, 4.994], [-9.436, 3.217, 4.994], [-6.291, 0.012, 4.994], [-6.291, 3.217, 4.994], [-3.145, 0.012, 4.994], [-3.145, 3.217, 4.994], [-1.568, 2.552, 5.899], [-1.566, 0.589, 5.897], [-11.009, 2.557, 5.921], [-11.009, 0.586, 5.925], [-7.868, 2.552, 5.899], [-7.871, 0.589, 5.897], [-4.718, 2.549, 5.882], [-4.718, 0.592, 5.875], [-4.717, 5.113, 7.671], [-7.882, 5.112, 7.705], [-1.552, 5.113, 7.706], [-4.718, 3.222, 7.692], [-7.886, 3.218, 7.722], [-1.55, 3.219, 7.722], [-11.008, 5.115, 7.748], [-11.009, 3.215, 7.767], [-6.297, 0.597, 8.55], [-3.139, 0.597, 8.55], [-6.29, 2.55, 8.583], [-3.145, 2.55, 8.583], [-9.437, 0.585, 8.672], [-12.58, 0.585, 8.672], [-9.43, 2.552, 8.668], [-0.005, 2.553, 8.668], [-6.274, 5.126, 10.342], [-3.16, 5.126, 10.342], [-6.291, 3.242, 10.385], [-3.142, 3.242, 10.386], [-9.419, 5.112, 10.497], [-0.014, 5.113, 10.498], [-9.418, 3.22, 10.537], [-0.016, 3.22, 10.537], [-4.718, 0.684, 11.142], [-7.811, 0.612, 11.283], [-1.624, 0.613, 11.284], [-4.717, 2.609, 11.364], [-11.008, 0.598, 11.376], [-7.799, 2.563, 11.377], [-1.634, 2.565, 11.379], [-11.007, 2.564, 11.429], [-4.716, 4.616, 12.964], [-7.184, 0.246, 13.117], [-2.247, 0.247, 13.118], [-11.002, 0.217, 13.324], [-6.756, 2.781, 13.737], [-2.669, 2.783, 13.739], [-11.003, 2.815, 13.896], [-0.567, 3.719, 14.738], [-8.856, 3.714, 14.74], [-0.535, 1.084, 14.876], [-8.892, 1.079, 14.876], [-4.71, 1.218, 15.103], [-4.716, 3.778, 15.223], [-6.854, 1.802, 16.178], [-2.571, 1.808, 16.181], [-11.006, 1.75, 16.202], [-8.918, 0.064, 17.32], [-0.512, 0.065, 17.319], [-4.714, 0.134, 17.526], [-8.911, 2.716, 17.433], [-0.52, 2.718, 17.438], [-4.717, 2.773, 17.548], [-11.006, 1.072, 18.694], [-2.593, 1.082, 18.703], [-6.837, 1.081, 18.701], [-11.006, 3.715, 18.707], [-2.571, 3.722, 18.747], [-6.863, 3.721, 18.744], [-0.509, 1.897, 19.96], [-4.715, 1.927, 19.965], [-8.92, 1.9, 19.958], [-11.006, 0.076, 21.211], [-2.602, 0.067, 21.202], [-6.83, 0.067, 21.198], [-11.006, 2.722, 21.206], [-2.621, 2.709, 21.222], [-6.809, 2.709, 21.218], [-0.536, 1.087, 22.434], [-4.716, 1.053, 22.41], [-8.893, 1.088, 22.432], [-0.536, 3.736, 22.567], [-4.72, 3.679, 22.51], [-8.897, 3.737, 22.567], [-2.627, 1.894, 23.799], [-6.806, 1.881, 23.798], [-11.006, 1.899, 23.708]]}, "structure_relaxed_in_r2scan": {"lattice_angstrom": [[0.0, 5.098, 0.0], [-12.582, 0.0, 0.0], [3.149, -2.256, 38.678]], "species": ["Ga", "Pt", "Pt", "Pt", "Ga", "Ga", "Pt", "Pt", "Pt", "Ga", "Ga", "Ga", "Ga", "Ga", "Ga", "Ga", "N", "N", "N", "Ga", "N", "N", "Al", "N", "N", "Al", "Al", "N", "Al", "N", "N", "Ga", "Ga", "N", "N", "Ga", "Ga", "Al", "N", "Al", "N", "Al", "N", "Al", "N", "Ga", "N", "Ga", "N", "Ga", "N", "Ga", "N", "Al", "N", "Al", "N", "Al", "N", "Al", "N", "Ga", "N", "Ga", "N", "Ga", "N", "Ga", "N", "Al", "N", "Al", "N", "Al", "N", "Al", "N", "Ga", "N", "Ga", "N", "Ga", "N", "Ga", "N", "Al", "N", "Al", "N", "Al", "N", "Al", "N", "Ga", "N", "Ga", "N", "Ga", "N", "Ga", "N", "Al", "N", "Al", "N", "Al", "N", "Al", "N", "Ga", "N", "Ga", "N", "Ga", "N", "Ga", "N", "Al", "Al", "Al", "N", "N", "N", "Al", "N", "N", "N", "Ga", "Ga", "N", "N", "Ga", "Ga", "Al", "Al", "N", "N", "Al", "Al", "N", "N", "N", "N", "N", "Ga", "N", "Ga", "Ga", "Ga", "Pt", "Ga", "Ga", "Ga", "Pt", "Pt", "Pt", "Ga", "Ga", "Pt", "Pt", "Pt", "Ga", "Ga", "Ga", "Ga", "Ga", "Ga", "Ga", "Pt", "Pt", "Pt", "Pt", "Pt", "Pt", "Ga", "Ga", "Ga", "Ga", "Ga", "Ga", "Ga", "Ga", "Ga", "Pt", "Pt", "Pt", "Pt", "Pt", "Pt", "Ga", "Ga", "Ga", "Ga", "Ga", "Ga"], "cartesian_positions_angstrom": [[-7.867, 2.276, -14.033], [-12.166, 5.004, -13.859], [-3.563, 5.011, -13.861], [-7.866, 4.99, -13.715], [-3.863, 2.351, -13.497], [-11.87, 2.346, -13.496], [-1.576, 3.363, -12.572], [-9.624, 3.069, -12.404], [-6.109, 3.067, -12.404], [-6.332, 0.344, -11.546], [-9.397, 0.344, -11.546], [-3.101, 5.159, -11.441], [-0.044, 5.155, -11.439], [-7.866, 2.673, -10.568], [-10.942, 2.536, -10.464], [-4.789, 2.536, -10.464], [-7.864, 0.714, -10.358], [-11.056, 0.592, -10.398], [-4.672, 0.592, -10.399], [-1.571, 2.514, -10.38], [-1.572, 0.602, -10.324], [-7.864, 3.253, -8.686], [-7.864, 0.044, -8.625], [-11.024, 3.204, -8.655], [-4.704, 3.204, -8.656], [-11.012, 5.097, -8.614], [-4.716, 5.098, -8.614], [-1.573, 3.194, -8.59], [-1.573, 5.082, -8.562], [-9.443, 0.592, -7.712], [-6.285, 0.592, -7.713], [-6.309, 2.55, -7.748], [-9.419, 2.55, -7.747], [-12.575, 0.568, -7.692], [-3.153, 0.568, -7.692], [-3.157, 2.52, -7.703], [-12.571, 2.519, -7.703], [-6.291, 0.012, -5.901], [-6.291, 3.212, -5.926], [-3.149, 0.003, -5.883], [-3.148, 3.208, -5.904], [-12.578, 0.003, -5.883], [-12.58, 3.208, -5.904], [-9.436, 0.012, -5.9], [-9.436, 3.212, -5.925], [-7.864, 2.55, -4.994], [-7.864, 0.584, -4.994], [-4.718, 2.55, -4.994], [-4.718, 0.584, -4.994], [-1.573, 2.55, -4.994], [-1.573, 0.584, -4.994], [-11.009, 2.55, -4.994], [-11.009, 0.584, -4.994], [-4.718, 0.012, -3.178], [-4.718, 3.217, -3.178], [-1.573, 0.012, -3.178], [-1.573, 3.217, -3.178], [-11.009, 0.012, -3.178], [-11.009, 3.217, -3.178], [-7.864, 0.012, -3.178], [-7.864, 3.217, -3.178], [-6.291, 2.55, -2.27], [-6.291, 0.584, -2.27], [-3.145, 2.55, -2.27], [-3.145, 0.584, -2.27], [-12.582, 2.55, -2.27], [-12.582, 0.584, -2.27], [-9.436, 2.55, -2.27], [-9.436, 0.584, -2.27], [-3.145, 0.012, -0.454], [-3.145, 3.217, -0.454], [-12.582, 0.012, -0.454], [-12.582, 3.217, -0.454], [-9.436, 0.012, -0.454], [-9.436, 3.217, -0.454], [-6.291, 0.012, -0.454], [-6.291, 3.217, -0.454], [-4.718, 2.55, 0.454], [-4.718, 0.584, 0.454], [-1.573, 2.55, 0.454], [-1.573, 0.584, 0.454], [-11.009, 2.55, 0.454], [-11.009, 0.584, 0.454], [-7.864, 2.55, 0.454], [-7.864, 0.584, 0.454], [-1.573, 0.012, 2.27], [-1.573, 3.217, 2.27], [-11.009, 0.012, 2.27], [-11.009, 3.217, 2.27], [-7.864, 0.012, 2.27], [-7.864, 3.217, 2.27], [-4.718, 0.012, 2.27], [-4.718, 3.217, 2.27], [-3.145, 2.55, 3.178], [-3.145, 0.584, 3.178], [-12.582, 2.55, 3.178], [-12.582, 0.584, 3.178], [-9.436, 2.55, 3.178], [-9.436, 0.584, 3.178], [-6.291, 2.55, 3.178], [-6.291, 0.584, 3.178], [-12.582, 0.012, 4.994], [-12.582, 3.217, 4.994], [-9.436, 0.012, 4.994], [-9.436, 3.217, 4.994], [-6.291, 0.012, 4.994], [-6.291, 3.217, 4.994], [-3.145, 0.012, 4.994], [-3.145, 3.217, 4.994], [-1.567, 2.55, 5.903], [-1.565, 0.589, 5.893], [-11.009, 2.556, 5.928], [-11.009, 0.586, 5.922], [-7.869, 2.55, 5.903], [-7.871, 0.589, 5.893], [-4.718, 2.548, 5.886], [-4.718, 0.592, 5.87], [-4.718, 5.112, 7.674], [-7.882, 5.112, 7.709], [-1.554, 5.112, 7.709], [-4.718, 3.221, 7.688], [-7.889, 3.218, 7.718], [-1.547, 3.218, 7.719], [-11.009, 5.116, 7.753], [-11.009, 3.216, 7.768], [-6.296, 0.597, 8.543], [-3.14, 0.597, 8.543], [-6.291, 2.548, 8.586], [-3.145, 2.548, 8.586], [-9.436, 0.589, 8.668], [-12.581, 0.589, 8.668], [-9.43, 2.553, 8.679], [-0.006, 2.554, 8.679], [-6.268, 5.126, 10.347], [-3.167, 5.126, 10.347], [-6.293, 3.24, 10.373], [-3.143, 3.24, 10.373], [-9.418, 5.122, 10.503], [-0.017, 5.122, 10.504], [-9.419, 3.227, 10.539], [-0.016, 3.228, 10.539], [-4.718, 0.678, 11.146], [-7.805, 0.617, 11.28], [-1.63, 0.617, 11.28], [-4.718, 2.609, 11.38], [-11.008, 0.609, 11.377], [-7.797, 2.568, 11.382], [-1.639, 2.568, 11.382], [-11.008, 2.572, 11.436], [-4.717, 4.584, 12.995], [-7.211, 0.221, 13.129], [-2.224, 0.222, 13.13], [-11.007, 0.207, 13.34], [-6.796, 2.794, 13.733], [-2.637, 2.795, 13.734], [-11.006, 2.835, 13.905], [-0.56, 3.716, 14.791], [-8.87, 3.715, 14.793], [-0.532, 1.082, 14.848], [-8.901, 1.081, 14.848], [-4.715, 1.25, 15.089], [-4.716, 3.793, 15.246], [-6.852, 1.767, 16.196], [-2.579, 1.769, 16.197], [-11.007, 1.682, 16.218], [-8.915, 0.085, 17.346], [-0.518, 0.085, 17.346], [-4.716, 0.158, 17.544], [-8.918, 2.741, 17.364], [-0.514, 2.742, 17.365], [-4.716, 2.801, 17.55], [-11.007, 1.054, 18.697], [-2.578, 1.071, 18.683], [-6.854, 1.071, 18.682], [-11.007, 3.694, 18.654], [-2.566, 3.712, 18.737], [-6.866, 3.711, 18.736], [-0.512, 1.924, 19.926], [-4.715, 1.942, 19.927], [-8.92, 1.923, 19.925], [-11.006, 0.092, 21.168], [-2.602, 0.105, 21.184], [-6.829, 0.104, 21.182], [-11.007, 2.732, 21.172], [-2.625, 2.739, 21.209], [-6.806, 2.739, 21.207], [-0.556, 1.119, 22.433], [-4.716, 1.108, 22.362], [-8.876, 1.118, 22.43], [-0.523, 3.768, 22.455], [-4.716, 3.71, 22.41], [-8.907, 3.767, 22.456], [-2.601, 1.882, 23.829], [-6.831, 1.881, 23.827], [-11.006, 1.751, 23.642]]}}, {"contact_face": "(10-10)", "contact_strains_percent": [-1.3, -2.7], "area_angstrom2": 64.1, "formula": "Al36Ga70N72Pt24", "electron_barrier_eV": 2.03, "hole_barrier_eV": 2.16, "interface_energy_J_per_m2": 1.44, "rough_electron_barrier_at_the_opposite_face_eV": 1.77, "k_mesh": [6, 2, 1], "largest_force_eV_per_angstrom": 0.094, "relaxation_settled": true, "thickest_mixed_layer_angstrom": 0.0, "contact_atoms": 58, "contact_atoms_over_3.6_angstrom_from_the_semiconductors": 39, "structure_from_the_learned_potential": {"lattice_angstrom": [[0.0, 5.098, 0.0], [-12.582, 0.0, 0.0], [2.11, -0.635, 39.778]], "species": ["Ga", "Ga", "Ga", "Pt", "Pt", "Pt", "Ga", "Ga", "Ga", "Pt", "Pt", "Pt", "Ga", "Ga", "Ga", "N", "N", "N", "N", "Al", "Al", "Al", "Al", "Ga", "Ga", "Ga", "N", "N", "N", "N", "Ga", "N", "N", "N", "Al", "Al", "Al", "Al", "N", "N", "N", "Ga", "Ga", "N", "N", "Ga", "Ga", "Al", "N", "Al", "N", "Al", "N", "Al", "N", "Ga", "N", "Ga", "N", "Ga", "N", "Ga", "N", "Al", "N", "Al", "N", "Al", "N", "Al", "N", "Ga", "N", "Ga", "N", "Ga", "N", "Ga", "N", "Al", "N", "Al", "N", "Al", "N", "Al", "N", "Ga", "N", "Ga", "N", "Ga", "N", "Ga", "N", "Al", "N", "Al", "N", "Al", "N", "Al", "N", "Ga", "N", "Ga", "N", "Ga", "N", "Ga", "N", "Al", "N", "Al", "N", "Al", "N", "Al", "N", "Ga", "N", "Ga", "N", "Ga", "N", "Ga", "N", "Al", "Al", "Al", "N", "Al", "N", "N", "N", "N", "N", "Ga", "Ga", "N", "N", "Ga", "Ga", "Al", "Al", "N", "N", "Al", "Al", "N", "N", "N", "N", "N", "N", "Ga", "Ga", "Ga", "Ga", "Ga", "Ga", "Ga", "Ga", "Pt", "Pt", "Pt", "Ga", "Ga", "Ga", "Pt", "Pt", "Pt", "Ga", "Ga", "Ga", "Ga", "Ga", "Ga", "Pt", "Pt", "Pt", "Pt", "Pt", "Pt", "Ga", "Ga", "Ga", "Ga", "Ga", "Ga", "Ga", "Ga", "Ga", "Pt", "Pt", "Pt", "Pt", "Pt", "Pt", "Ga", "Ga", "Ga"], "cartesian_positions_angstrom": [[-8.879, 4.424, -16.085], [-0.561, 4.428, -16.087], [-4.719, 4.535, -15.927], [-11.012, 3.759, -14.842], [-6.83, 3.817, -14.729], [-2.61, 3.813, -14.722], [-11.011, 1.291, -14.687], [-2.676, 1.39, -14.423], [-6.765, 1.394, -14.424], [-0.528, 0.364, -13.745], [-8.912, 0.366, -13.746], [-4.722, 0.324, -13.476], [-0.339, 2.856, -13.298], [-9.1, 2.859, -13.299], [-4.718, 2.886, -12.9], [-0.054, 3.218, -11.389], [-9.384, 3.22, -11.39], [-6.16, 3.198, -11.352], [-3.276, 3.197, -11.35], [-6.192, 5.065, -11.299], [-3.245, 5.064, -11.299], [-0.046, 5.105, -11.327], [-9.393, 5.106, -11.328], [-11.009, 2.554, -10.545], [-7.776, 2.544, -10.515], [-1.66, 2.544, -10.514], [-11.01, 0.589, -10.508], [-7.801, 0.582, -10.476], [-1.637, 0.582, -10.475], [-4.719, 0.595, -10.294], [-4.718, 2.534, -10.248], [-11.01, 3.206, -8.709], [-7.847, 3.203, -8.675], [-1.59, 3.203, -8.674], [-11.009, 5.102, -8.65], [-7.846, 5.098, -8.626], [-1.59, 5.098, -8.625], [-4.718, 5.094, -8.511], [-4.719, 3.219, -8.493], [0.0, 0.579, -7.754], [-9.437, 0.579, -7.755], [-9.438, 2.552, -7.762], [0.001, 2.552, -7.761], [-6.31, 0.583, -7.685], [-3.127, 0.583, -7.685], [-6.321, 2.542, -7.676], [-3.116, 2.542, -7.676], [-6.297, 0.006, -5.875], [-6.299, 3.215, -5.882], [-3.138, 0.006, -5.874], [-3.138, 3.216, -5.882], [-12.581, 0.01, -5.912], [-12.581, 3.207, -5.935], [-9.436, 0.01, -5.912], [-9.437, 3.207, -5.935], [-7.864, 2.55, -4.994], [-7.864, 0.584, -4.994], [-4.718, 2.55, -4.994], [-4.718, 0.584, -4.994], [-1.573, 2.55, -4.994], [-1.573, 0.584, -4.994], [-11.009, 2.55, -4.994], [-11.009, 0.584, -4.994], [-4.718, 0.012, -3.178], [-4.718, 3.217, -3.178], [-1.573, 0.012, -3.178], [-1.573, 3.217, -3.178], [-11.009, 0.012, -3.178], [-11.009, 3.217, -3.178], [-7.864, 0.012, -3.178], [-7.864, 3.217, -3.178], [-6.291, 2.55, -2.27], [-6.291, 0.584, -2.27], [-3.145, 2.55, -2.27], [-3.145, 0.584, -2.27], [-12.582, 2.55, -2.27], [-12.582, 0.584, -2.27], [-9.436, 2.55, -2.27], [-9.436, 0.584, -2.27], [-3.145, 0.012, -0.454], [-3.145, 3.217, -0.454], [-12.582, 0.012, -0.454], [-12.582, 3.217, -0.454], [-9.436, 0.012, -0.454], [-9.436, 3.217, -0.454], [-6.291, 0.012, -0.454], [-6.291, 3.217, -0.454], [-4.718, 2.55, 0.454], [-4.718, 0.584, 0.454], [-1.573, 2.55, 0.454], [-1.573, 0.584, 0.454], [-11.009, 2.55, 0.454], [-11.009, 0.584, 0.454], [-7.864, 2.55, 0.454], [-7.864, 0.584, 0.454], [-1.573, 0.012, 2.27], [-1.573, 3.217, 2.27], [-11.009, 0.012, 2.27], [-11.009, 3.217, 2.27], [-7.864, 0.012, 2.27], [-7.864, 3.217, 2.27], [-4.718, 0.012, 2.27], [-4.718, 3.217, 2.27], [-3.145, 2.55, 3.178], [-3.145, 0.584, 3.178], [-12.582, 2.55, 3.178], [-12.582, 0.584, 3.178], [-9.436, 2.55, 3.178], [-9.436, 0.584, 3.178], [-6.291, 2.55, 3.178], [-6.291, 0.584, 3.178], [-12.582, 0.012, 4.994], [-12.582, 3.217, 4.994], [-9.436, 0.012, 4.994], [-9.436, 3.217, 4.994], [-6.291, 0.012, 4.994], [-6.291, 3.217, 4.994], [-3.145, 0.012, 4.994], [-3.145, 3.217, 4.994], [-1.567, 2.554, 5.9], [-1.568, 0.589, 5.903], [-11.009, 2.557, 5.921], [-11.009, 0.586, 5.923], [-7.869, 2.553, 5.9], [-7.869, 0.589, 5.903], [-4.718, 2.547, 5.872], [-4.718, 0.591, 5.879], [-4.717, 5.106, 7.668], [-7.883, 5.113, 7.707], [-1.551, 5.114, 7.707], [-4.718, 3.219, 7.681], [-11.008, 5.116, 7.742], [-7.881, 3.218, 7.73], [-1.555, 3.218, 7.731], [-11.009, 3.215, 7.766], [-6.288, 0.591, 8.566], [-3.148, 0.591, 8.566], [-6.282, 2.548, 8.573], [-3.153, 2.549, 8.574], [-9.438, 0.586, 8.667], [-12.58, 0.586, 8.667], [-9.433, 2.553, 8.674], [-12.583, 2.553, 8.674], [-6.296, 5.104, 10.339], [-3.137, 5.105, 10.339], [-6.248, 3.221, 10.386], [-3.188, 3.222, 10.388], [-9.433, 5.116, 10.492], [-0.001, 5.117, 10.493], [-9.42, 3.226, 10.536], [-0.015, 3.227, 10.537], [-4.717, 0.574, 11.233], [-7.822, 0.638, 11.259], [-1.613, 0.639, 11.26], [-11.008, 0.594, 11.373], [-7.791, 2.6, 11.371], [-4.72, 2.494, 11.389], [-1.644, 2.6, 11.371], [-11.008, 2.57, 11.46], [-4.707, 4.655, 12.868], [-7.394, 0.444, 13.162], [-2.035, 0.45, 13.166], [-11.002, 0.429, 13.359], [-6.694, 3.054, 13.634], [-2.723, 3.054, 13.638], [-10.995, 2.986, 13.913], [-4.709, 1.93, 14.87], [-0.588, 2.118, 14.774], [-8.822, 2.117, 14.777], [-0.463, 4.729, 14.95], [-8.958, 4.728, 14.951], [-4.708, 4.582, 15.274], [-6.86, 3.858, 16.181], [-2.555, 3.854, 16.179], [-11.004, 3.972, 16.289], [-8.886, 0.626, 17.375], [-4.704, 0.612, 17.538], [-0.534, 0.632, 17.376], [-8.893, 3.074, 17.475], [-4.697, 3.046, 17.617], [-0.531, 3.08, 17.484], [-6.835, 4.705, 18.761], [-2.573, 4.717, 18.77], [-11.007, 4.706, 18.759], [-6.814, 2.063, 18.775], [-2.601, 2.076, 18.81], [-10.997, 2.062, 18.731], [-4.692, 3.882, 20.026], [-0.517, 3.867, 20.012], [-8.914, 3.925, 19.999], [-6.775, 0.617, 21.251], [-2.601, 0.628, 21.242], [-11.033, 0.625, 21.249], [-6.808, 3.064, 21.241], [-2.599, 3.074, 21.317], [-11.006, 3.069, 21.23], [-4.685, 4.742, 22.456], [-0.532, 4.745, 22.47], [-8.902, 4.736, 22.48], [-4.667, 2.083, 22.69], [-0.544, 2.086, 22.698], [-8.907, 2.077, 22.543]]}, "structure_relaxed_in_r2scan": {"lattice_angstrom": [[0.0, 5.098, 0.0], [-12.582, 0.0, 0.0], [2.11, -0.692, 39.738]], "species": ["Ga", "Ga", "Ga", "Pt", "Pt", "Pt", "Ga", "Ga", "Ga", "Pt", "Pt", "Pt", "Ga", "Ga", "Ga", "N", "N", "N", "N", "Al", "Al", "Al", "Al", "Ga", "Ga", "Ga", "N", "N", "N", "N", "Ga", "N", "N", "N", "Al", "Al", "Al", "Al", "N", "N", "N", "Ga", "Ga", "N", "N", "Ga", "Ga", "Al", "N", "Al", "N", "Al", "N", "Al", "N", "Ga", "N", "Ga", "N", "Ga", "N", "Ga", "N", "Al", "N", "Al", "N", "Al", "N", "Al", "N", "Ga", "N", "Ga", "N", "Ga", "N", "Ga", "N", "Al", "N", "Al", "N", "Al", "N", "Al", "N", "Ga", "N", "Ga", "N", "Ga", "N", "Ga", "N", "Al", "N", "Al", "N", "Al", "N", "Al", "N", "Ga", "N", "Ga", "N", "Ga", "N", "Ga", "N", "Al", "N", "Al", "N", "Al", "N", "Al", "N", "Ga", "N", "Ga", "N", "Ga", "N", "Ga", "N", "Al", "Al", "Al", "N", "Al", "N", "N", "N", "N", "N", "Ga", "Ga", "N", "N", "Ga", "Ga", "Al", "Al", "N", "N", "Al", "Al", "N", "N", "N", "N", "N", "N", "Ga", "Ga", "Ga", "Ga", "Ga", "Ga", "Ga", "Ga", "Pt", "Pt", "Pt", "Ga", "Ga", "Ga", "Pt", "Pt", "Pt", "Ga", "Ga", "Ga", "Ga", "Ga", "Ga", "Pt", "Pt", "Pt", "Pt", "Pt", "Pt", "Ga", "Ga", "Ga", "Ga", "Ga", "Ga", "Ga", "Ga", "Ga", "Pt", "Pt", "Pt", "Pt", "Pt", "Pt", "Ga", "Ga", "Ga"], "cartesian_positions_angstrom": [[-8.877, 4.389, -16.12], [-0.554, 4.414, -16.111], [-4.717, 4.502, -15.971], [-11.006, 3.763, -14.834], [-6.825, 3.838, -14.715], [-2.611, 3.84, -14.723], [-11.012, 1.313, -14.762], [-2.661, 1.42, -14.345], [-6.786, 1.415, -14.352], [-0.5, 0.399, -13.764], [-8.946, 0.391, -13.77], [-4.722, 0.34, -13.481], [-0.325, 2.872, -13.311], [-9.11, 2.867, -13.312], [-4.734, 2.888, -12.897], [-0.055, 3.229, -11.391], [-9.38, 3.225, -11.391], [-6.153, 3.208, -11.318], [-3.285, 3.209, -11.324], [-6.193, 5.072, -11.286], [-3.244, 5.073, -11.289], [-0.047, 5.115, -11.344], [-9.389, 5.112, -11.348], [-11.009, 2.559, -10.558], [-7.778, 2.549, -10.517], [-1.66, 2.552, -10.52], [-11.008, 0.593, -10.514], [-7.806, 0.586, -10.467], [-1.632, 0.588, -10.467], [-4.718, 0.601, -10.28], [-4.717, 2.538, -10.236], [-11.009, 3.208, -8.71], [-7.849, 3.204, -8.667], [-1.588, 3.205, -8.668], [-11.009, 5.106, -8.666], [-7.848, 5.1, -8.632], [-1.589, 5.1, -8.632], [-4.718, 5.097, -8.51], [-4.718, 3.221, -8.473], [0.003, 0.58, -7.753], [-9.439, 0.58, -7.753], [-9.44, 2.551, -7.766], [0.004, 2.551, -7.767], [-6.313, 0.585, -7.678], [-3.124, 0.586, -7.678], [-6.324, 2.542, -7.674], [-3.112, 2.542, -7.674], [-6.298, 0.006, -5.876], [-6.299, 3.216, -5.877], [-3.138, 0.006, -5.876], [-3.137, 3.216, -5.876], [-12.581, 0.01, -5.917], [-12.58, 3.207, -5.935], [-9.437, 0.01, -5.916], [-9.437, 3.207, -5.934], [-7.864, 2.55, -4.994], [-7.864, 0.584, -4.994], [-4.718, 2.55, -4.994], [-4.718, 0.584, -4.994], [-1.573, 2.55, -4.994], [-1.573, 0.584, -4.994], [-11.009, 2.55, -4.994], [-11.009, 0.584, -4.994], [-4.718, 0.012, -3.178], [-4.718, 3.217, -3.178], [-1.573, 0.012, -3.178], [-1.573, 3.217, -3.178], [-11.009, 0.012, -3.178], [-11.009, 3.217, -3.178], [-7.864, 0.012, -3.178], [-7.864, 3.217, -3.178], [-6.291, 2.55, -2.27], [-6.291, 0.584, -2.27], [-3.145, 2.55, -2.27], [-3.145, 0.584, -2.27], [-12.582, 2.55, -2.27], [-12.582, 0.584, -2.27], [-9.436, 2.55, -2.27], [-9.436, 0.584, -2.27], [-3.145, 0.012, -0.454], [-3.145, 3.217, -0.454], [-12.582, 0.012, -0.454], [-12.582, 3.217, -0.454], [-9.436, 0.012, -0.454], [-9.436, 3.217, -0.454], [-6.291, 0.012, -0.454], [-6.291, 3.217, -0.454], [-4.718, 2.55, 0.454], [-4.718, 0.584, 0.454], [-1.573, 2.55, 0.454], [-1.573, 0.584, 0.454], [-11.009, 2.55, 0.454], [-11.009, 0.584, 0.454], [-7.864, 2.55, 0.454], [-7.864, 0.584, 0.454], [-1.573, 0.012, 2.27], [-1.573, 3.217, 2.27], [-11.009, 0.012, 2.27], [-11.009, 3.217, 2.27], [-7.864, 0.012, 2.27], [-7.864, 3.217, 2.27], [-4.718, 0.012, 2.27], [-4.718, 3.217, 2.27], [-3.145, 2.55, 3.178], [-3.145, 0.584, 3.178], [-12.582, 2.55, 3.178], [-12.582, 0.584, 3.178], [-9.436, 2.55, 3.178], [-9.436, 0.584, 3.178], [-6.291, 2.55, 3.178], [-6.291, 0.584, 3.178], [-12.582, 0.012, 4.994], [-12.582, 3.217, 4.994], [-9.436, 0.012, 4.994], [-9.436, 3.217, 4.994], [-6.291, 0.012, 4.994], [-6.291, 3.217, 4.994], [-3.145, 0.012, 4.994], [-3.145, 3.217, 4.994], [-1.567, 2.554, 5.905], [-1.568, 0.592, 5.898], [-11.009, 2.558, 5.929], [-11.009, 0.588, 5.92], [-7.87, 2.554, 5.905], [-7.868, 0.592, 5.898], [-4.718, 2.548, 5.876], [-4.718, 0.593, 5.873], [-4.718, 5.113, 7.671], [-7.882, 5.119, 7.711], [-1.553, 5.119, 7.711], [-4.718, 3.225, 7.674], [-11.008, 5.12, 7.747], [-7.886, 3.223, 7.728], [-1.55, 3.223, 7.728], [-11.008, 3.219, 7.77], [-6.288, 0.604, 8.559], [-3.148, 0.604, 8.559], [-6.283, 2.558, 8.577], [-3.153, 2.559, 8.578], [-9.437, 0.594, 8.661], [-12.58, 0.595, 8.661], [-9.432, 2.558, 8.69], [-12.585, 2.558, 8.689], [-6.294, 5.129, 10.35], [-3.141, 5.13, 10.35], [-6.25, 3.246, 10.369], [-3.186, 3.247, 10.371], [-9.428, 5.128, 10.496], [-0.007, 5.13, 10.496], [-9.418, 3.237, 10.545], [-0.016, 3.238, 10.544], [-4.718, 0.618, 11.231], [-7.825, 0.661, 11.257], [-1.609, 0.664, 11.256], [-11.008, 0.602, 11.365], [-7.775, 2.62, 11.388], [-4.72, 2.545, 11.385], [-1.659, 2.621, 11.386], [-11.008, 2.57, 11.459], [-4.714, 4.716, 12.904], [-7.392, 0.453, 13.169], [-2.042, 0.459, 13.17], [-11.008, 0.423, 13.353], [-6.687, 3.056, 13.643], [-2.737, 3.062, 13.643], [-11.005, 2.922, 13.926], [-4.709, 1.96, 14.911], [-0.663, 2.121, 14.818], [-8.767, 2.12, 14.809], [-0.409, 4.747, 14.922], [-9.026, 4.748, 14.922], [-4.712, 4.636, 15.324], [-6.879, 3.864, 16.166], [-2.541, 3.883, 16.178], [-11.01, 4.003, 16.311], [-8.883, 0.584, 17.408], [-4.707, 0.604, 17.595], [-0.541, 0.591, 17.415], [-8.907, 3.032, 17.401], [-4.693, 3.024, 17.617], [-0.525, 3.039, 17.427], [-6.824, 4.676, 18.725], [-2.593, 4.687, 18.756], [-11.002, 4.676, 18.758], [-6.83, 2.042, 18.733], [-2.589, 2.053, 18.789], [-10.998, 2.037, 18.718], [-4.694, 3.861, 20.042], [-0.517, 3.846, 19.988], [-8.913, 3.888, 19.974], [-6.772, 0.563, 21.232], [-2.601, 0.57, 21.236], [-11.029, 0.573, 21.224], [-6.83, 3.011, 21.166], [-2.583, 3.018, 21.266], [-11.002, 3.018, 21.192], [-4.695, 4.706, 22.472], [-0.522, 4.711, 22.463], [-8.892, 4.723, 22.507], [-4.659, 2.042, 22.635], [-0.543, 2.042, 22.647], [-8.91, 2.058, 22.441]]}}], "notes_on_the_results": {"notes": ["the search could add or remove atoms at the chemical potentials given, as if from a reservoir, and the interface energy includes what that gained; had the two crystals been their only source, with pure elements left over or the alloy's proportions shifted, the same cells would give 1.59 J/m², or less if those elements reacted in turn"]}, "run_times": ["structure search with the learned potential PET-MAD, 2 runs (195 to 202 atoms): 818 to 838 s each on 16 vCPUs (AMD EPYC).", "r²SCAN relaxation in our DFT code, 2 runs (195 to 202 atoms): 411 to 447 s each on 16 vCPUs (AMD EPYC, Intel Xeon).", "r²SCAN single point in our DFT code (195 atoms): 1,942 s on 16 vCPUs (Intel Xeon).", "r²SCAN single point in our DFT code (202 atoms): 251 s on 16 vCPUs (AMD EPYC)."]}